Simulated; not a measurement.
{"formula": "BaCaMgSbP", "space_group": "Cmc2_1", "property": "point defect", "of": {"defect": "O on Sb's site"}, "method": {"name": "HSE06 supercell at one k-point, with the atoms held where r²SCAN+rVV10 left them after a search in PBEsol, and corrected for its size", "program": "VASP 6.6.1, with our DFT code for the band gap and the permittivities, and pydefect 0.10.1 for the correction"}, "notes": ["Charges from +1 to −1 were calculated, in a supercell of 50 atoms whose images lie 11.8 Å apart. There, at one mean-value k-point, away from Γ, VASP relaxed ten defect structures with PBEsol, and then, with r²SCAN+rVV10, the best at each charge that the defect held. A relaxation stops, often at its first step in the second functional, once it is predicted to gain under 4 meV more in the first or 8 meV in the second, and that gain is counted. One that runs out of steps may have up to 50 meV left. The size correction (after Kumagai and Oba) uses a static permittivity of 13.8 to 16.6 by axis.", "Only the nearest neighbours are listed, so longer bonds may be left out.", "The remaining notes are on the crystal's structure and ground state.", "Without spin–orbit coupling, a narrow gap in r²SCAN+rVV10 of a compound of Sb, Te, Hg or Tl can be too wide as well as too narrow."], "values": {"host_band_gap_eV": 1.3, "stable_charges": [1, 0], "transition_levels": [{"charges": "+1/0", "above_valence_band_eV": 1.27, "below_conduction_band_eV": 0.03}]}, "structure": {"cell": {"a": 4.514, "b": 17.364, "c": 7.668}, "sites": [["Ba", "4a", 0, 0.2166, 0], ["Ca", "4a", 0, 0.0333, 0.3654], ["Mg", "4a", 0, 0.4073, 0.1951], ["Sb", "4a", 0, 0.4344, 0.5741], ["P", "4a", 0, 0.1574, 0.6087]], "relaxed_in": "r²SCAN+rVV10", "starting_structure": "a calculated one from the Open Quantum Materials Database"}, "ground_state": {"method": "r²SCAN+rVV10", "program": "our DFT code", "energy_above_hull_meV_per_atom": 21, "magnetic_order": "none"}, "notes_on_the_results": {"notes": ["VASP then ran HSE06 on three of the defect's structures and on the perfect cell, with the atoms held. Those are the states that were stable in r²SCAN or might become so, and the hybrid hasn't tested any other charge. The valence-band top is the perfect cell's highest level, moved by r²SCAN's step from its k-point to the true top, and the gap of 1.3 eV is HSE06's by our DFT code. These values leave out spin–orbit coupling, which narrows the ground state's gap by 0.08 eV.", "As the Fermi level rises through the gap, the defect's charge goes from +1 to 0. (+1/0) lies 1.27 eV above the valence-band top and 0.03 eV below the conduction-band bottom. No negative state was found to be stable in the gap (though the crossing (0/−1) lies only 0.44 eV inside the conduction band).", "Counting from the valence-band top, the study from r²SCAN+rVV10's energies, in the same gap, has (+1/0) at 1.20 eV.", "At a charge of +1, it has 2 Mg at 2.07 to 2.11 Å and 2 Ca at 2.36 Å, where Sb had 2 Mg at 2.90 to 2.94 Å, 4 Ca at 3.22 to 3.26 Å and 2 Ba at 3.51 Å (of which 2 Ba are now 4.31 Å away and 2 Ca are now 3.99 to 4.03 Å away), and lies 1.3 Å off the site. At a charge of 0, with one unpaired electron and 74% of the atoms' spin on three Ba, one O and two Ca, it has 2 Mg at 2.05 to 2.10 Å and 2 Ca at 2.31 Å, where Sb had 2 Mg at 2.90 to 2.94 Å, 4 Ca at 3.22 to 3.26 Å and 2 Ba at 3.51 Å (of which 2 Ba are now 4.35 to 4.39 Å away and 2 Ca are now 4.02 to 4.07 Å away), and lies 1.5 Å off the site."], "on_the_method": {"known_error": "Twenty donors' levels were 0.13 eV from measured ones on average, but the eight deeper than 0.1 eV were 0.3 off and the worst 1.2."}}, "run_times": {"this_property": ["Our DFT code, r²SCAN single point, 2 runs (10 atoms): 9 s (36 k-points) and 18 s (160 k-points) on 4 vCPUs (AMD EPYC).", "Our DFT code, r²SCAN single point with band energies, 2 runs (10 atoms, 36 k-points): 15 s (bands at 17 k-points) and 26 s (bands at 62 k-points) on 4 vCPUs (AMD EPYC).", "Our DFT code, HSE06 single point with band energies (10 atoms, 48 k-points, bands at 1 k-point): 1.9 min on 16 vCPUs (Intel Xeon).", "Our DFT code, r²SCAN single point with band energies (10 atoms, 80 k-points, bands at 4 k-points): 23 s on 4 vCPUs (Intel Xeon).", "Our DFT code, r²SCAN DFPT Γ-point phonons, permittivity and Born charges with their ground state (10 atoms, 80 k-points, 270-point k-mesh for the density and further k-points of its own for the field's response): 2.5 min on 16 vCPUs (Intel Xeon).", "pydefect, finite-size charge corrections, 12 runs: 1 to 3 s each on 4 vCPUs (AMD EPYC), summing to 25 s.", "Its runs, timed or not, include those on the perfect crystal, and the semilocal search for the defect's structures."]}}